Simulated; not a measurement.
{"formula": "Y2Sc6Zr", "space_group": "P6/mmm", "property": "magnetic ordering temperature, exchange couplings and magnons", "method": {"name": "r²SCAN linear response, with a classical Monte Carlo", "program": "The DFT code and UppASD 6.0.2"}, "notes": ["The spins are turned slightly, with all the electrons free to relax, and the energy is mapped on E = −Σ J e·e over pairs of unit vectors, so a positive J favours parallel spins.", "The response is on a k-mesh of 192 points, with 192 empty bands and a smearing of 0.1 eV.", "The model leaves out anisotropy, which can hold a collinear order against a small gain.", "The Curie–Weiss temperature is much rougher than an ordering temperature, and can have the wrong sign where couplings compete.", "A coupling's neighbours are the number of such pairs that an atom of its first site has, on average."], "caution": "Some of these results are doubtful; see the notes after them.", "structure": {"cell": {"a": 9.14, "c": 3.25}, "sites": [["Y", "2c", "1/3", "2/3", 0], ["Sc", "6k", 0.3241, 0, 0.5], ["Zr", "1a", 0, 0, 0]], "relaxed_in": "r²SCAN", "starting_structure": "a calculated one from the Alexandria database"}, "values": {"neel_temperature_K": null, "mean_field_temperature_K": null, "curie_weiss_temperature_K": 23, "model_keeps_the_order": false, "magnon_bandwidth_meV": null, "mean_spins_with_what_they_induce_μB": {"Sc": 0.37}, "chief_couplings": [{"pair": "Sc–Sc", "distance_Å": 2.96, "neighbours": 1.33, "spins": "parallel", "J_meV": 2.99}, {"pair": "Sc–Sc", "distance_Å": 2.96, "neighbours": 0.667, "spins": "opposed", "J_meV": 1.44}, {"pair": "Sc–Sc", "distance_Å": 3.22, "neighbours": 0.667, "spins": "parallel", "J_meV": 0.65}, {"pair": "Sc–Sc", "distance_Å": 3.22, "neighbours": 0.333, "spins": "opposed", "J_meV": -0.62}, {"pair": "Sc–Sc", "distance_Å": 3.25, "neighbours": 0.667, "spins": "parallel", "J_meV": -0.68}, {"pair": "Sc–Sc", "distance_Å": 3.25, "neighbours": 1.33, "spins": "parallel", "J_meV": -0.41}, {"pair": "Sc–Sc", "distance_Å": 4.57, "neighbours": 1.33, "spins": "parallel", "J_meV": 1.61}, {"pair": "Sc–Sc", "distance_Å": 4.57, "neighbours": 0.667, "spins": "opposed", "J_meV": 0.65}, {"pair": "Sc–Sc", "distance_Å": 5.13, "neighbours": 2, "spins": "67% opposed", "J_meV": -1.34}, {"pair": "Sc–Sc", "distance_Å": 5.35, "neighbours": 4, "spins": "67% opposed", "J_meV": -0.41}, {"pair": "Sc–Sc", "distance_Å": 6.18, "neighbours": 0.667, "spins": "opposed", "J_meV": 0.7}, {"pair": "Sc–Sc", "distance_Å": 6.18, "neighbours": 1.33, "spins": "opposed", "J_meV": 0.44}, {"pair": "Sc–Sc", "distance_Å": 6.98, "neighbours": 1.33, "spins": "opposed", "J_meV": -0.8}, {"pair": "Sc–Sc", "distance_Å": 6.98, "neighbours": 2.67, "spins": "opposed", "J_meV": -0.38}]}, "ground_state": {"method": "r²SCAN", "program": "dft", "energy_above_hull_meV_per_atom": 91, "magnetic_order": "antiferromagnetic", "kind_of_order_is_decided_in_this_method": false}, "notes_on_the_results": {"notes": ["No d or f shell in it has a moment of over 0.25 μB, so the model takes the atoms with the largest moments for its spins. Such moments needn't act as rigid spins, so its temperatures may be far off.", "In this calculation it is a metal.", "All of one atom's couplings add up to: Sc +11.1 meV. In such a sum each counts as positive where it favours this order. The model fades them out between 7 and 14 Å, and each sum is of the faded ones, though the chief couplings are given whole. Couplings that aren't listed change these sums markedly. Pairs that the crystal's symmetry relates have different couplings in this order, which no Heisenberg model on a rigid lattice would give. One cause may be that the order strains the cell, so that the pairs' lengths differ from those listed by up to 0.05 Å. The couplings are therefore averaged for all but the magnons, and then add up to: Sc +4.82 meV. In the model, parallel spins lie 0.54 meV per spin below this order, with the structure held.", "Cooled in UppASD, the model ends in a spiral or canted state, 1.9 meV per spin below this order. That gain is 44.6% of the cooled state's energy. In that state the Sc–Sc pairs at 2.96 Å that are opposed in this order have a mean cosine of +0.36, and the Sc–Sc pairs at 3.25 Å that are parallel in this order have a mean cosine of −1.00.", "In a classical Monte Carlo (UppASD) the cooled state orders at 15 K, against 34 K in mean field. Since that state isn't the collinear order that was calculated, neither of its temperatures is given as a value. Couplings from small turns may not hold so far from the calculated order, so they suggest only that turning some spins would lower it. Moments this small change their size as they turn, which the model leaves out, so the temperatures may be wrong by a factor of two or more.", "The remaining notes are on the crystal's structure and ground state.", "The magnetic order is undecided, since the lowest states are too close to rank with confidence. DFT often gives a metal weak moments that the real one lacks, so this one's may not be real.", "In its magnetic order, a distortion strains the crystal by up to 0.7%, which is averaged out in the structure that is given."]}, "run_times": {"this_property": ["r²SCAN single point (18 atoms, 42 k-points, spin-polarised, light settings): 26 s on 4 vCPUs (AMD EPYC).", "r²SCAN single point with exchange couplings (18 atoms, 192 k-points, spin-polarised): 2.5 h on 16 vCPUs (AMD EPYC).", "UppASD, classical Heisenberg Monte Carlo temperature scan with the model's ground state and spin waves (12 spins and 1,722 couplings per cell, supercells of some thousands of spins): 2.4 min on 16 vCPUs (AMD EPYC).", "Together these used 41 vCPU-hours."]}}